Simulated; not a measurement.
{"formula": "RbAgZrSe2S", "space_group": "P2_1/m", "property": "orbital make-up of the electronic states", "method": {"name": "r²SCAN+rVV10, with Löwdin's projections of the states", "program": "our DFT code", "known_error": "In our tests on 61 crystals, our DFT code and VASP agreed within 0.05 eV on a centre and 1 point on a share nine times in ten, but another choice of orbitals often changes a share by 10 to 60% of itself, and typically moves a centre by 0.1 eV, or by 0.3 for an early metal's d and 0.7 for a metal's p."}, "notes": ["Our DFT code projects the states on free atoms' orbitals, made orthogonal by Löwdin's method, and our own script averages over energy, so counts and shares are approximate.", "A shell's centre is the mean energy of the middle 80% of its filled states, over all its element's atoms, and its marks are the means around their 10% and 90% points. Its count includes its share of the bonds, so a formally empty shell has one too.", "Energies are from the valence-band top, and states are counted down to −12 eV, or −17 for Rb 4p, Zr 4d, Se 4p and S 3p. A shell may have gaps between its marks, so its centre is a mean and needn't be a level. Weight in a distant band can pull a mark far out, and the centre too.", "The shares of the highest filled and the lowest empty state are means over any states that are degenerate with them. Those within 0.3 eV can differ, since a flatter band nearby can outweigh that state.", "The rest of the states lies in shells that aren't named, such as most elements' outer s, or in no orbital, as between the atoms. Most metals' empty p shells aren't projected on, so their neighbours' counts and shares take in part of that weight.", "These states are calculated without spin–orbit coupling, which would split Rb 4p and Se 4p.", "The remaining notes are on the crystal's structure and ground state.", "r²SCAN+rVV10 puts Cu's and Ag's filled d levels too high, so such a compound's gap is typically 0.6 to 1.1 eV too narrow, and can close."], "structure": {"cell": {"a": 8.442, "b": 3.93, "c": 9.914, "beta": 111.04}, "sites": [["Rb", "2e", 0.2439, 0.25, 0.2256], ["Ag", "2e", 0.4283, 0.25, 0.8937], ["Zr", "2e", 0.8174, 0.25, 0.3487], ["Se", "2e", 0.3931, 0.25, 0.6228], ["Se", "2e", 0.7696, 0.25, 0.069], ["S", "2e", 0.9693, 0.25, 0.6291]], "relaxed_in": "r²SCAN+rVV10", "starting_structure": "a calculated one from the Open Quantum Materials Database"}, "values": {"filled_shells": {"Rb 4p": {"electrons_per_atom": 6.0, "centre_eV": -11.17, "lower_mark_eV": -11.4, "upper_mark_eV": -11.1}, "Ag 4d": {"electrons_per_atom": 9.8, "centre_eV": -4.31, "lower_mark_eV": -5.3, "upper_mark_eV": -2.3}, "Zr 4d": {"electrons_per_atom": 2.6, "centre_eV": null, "lower_mark_eV": null, "upper_mark_eV": -1.5}, "Se 4p": {"electrons_per_atom": 4.8, "centre_eV": -2.62, "lower_mark_eV": -4.8, "upper_mark_eV": -1.0}, "S 3p": {"electrons_per_atom": 4.8, "centre_eV": -3.17, "lower_mark_eV": -4.6, "upper_mark_eV": -1.4}}, "shares_within_0.3_eV_of_the_valence_band_top_percent": {"Se 4p": 68, "Ag 4d": 16, "Zr 4d": 11, "S 3p": 3, "the rest": 2}, "shares_within_0.3_eV_of_the_conduction_band_bottom_percent": {"Zr 4d": 75, "S 3p": 7, "Se 4p": 5, "Ag 4d": 1, "the rest": 12}, "shares_of_the_highest_filled_state_percent": {"Se 4p": 70, "Ag 4d": 15, "Zr 4d": 10, "S 3p": 5, "the rest": 1}, "shares_of_the_lowest_empty_state_percent": {"Zr 4d": 76, "S 3p": 7, "Se 4p": 3, "Ag 4d": 1, "the rest": 14}}, "ground_state": {"method": "r²SCAN+rVV10", "program": "our DFT code", "energy_above_hull_meV_per_atom": 0, "magnetic_order": "none"}, "notes_on_the_results": {"notes": ["Part of Zr 4d lies far down, among the s bands, which pull its lower mark down to −9.7 eV, and can pull its centre too, which comes out at −3.60 eV, so neither is given as a value.", "The highest energy at which Rb 4p holds most of the states is −10.98 eV, and the next band begins 5.45 eV above that."]}, "run_times": {"this_property": ["Our DFT code, r²SCAN+rVV10 single point with density of states (12 atoms, 128 k-points, 588-point k-mesh for the density of states): 28 s on 16 vCPUs (AMD EPYC)."]}}